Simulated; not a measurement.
{"material": "amorphous Er₀.₆Al₀.₄O₁.₅ on 4H-SiC", "family": "amorphous insulators on GaN and silicon carbide", "design": {"channel": "4H-SiC", "host": "Er", "guest": "Al", "share": 0.4, "nitrogen": 0}, "what": "one periodic stack of amorphous Er₀.₆Al₀.₄O₁.₅ and 4H-SiC(0001), with two interfaces", "formula": "Al16Er24C120H24O72Si120", "method": "Quenched from the melt with the learned potential PET-MAD, and partly relaxed in r²SCAN (our DFT code) with the channel's inner planes held. The barriers use this stack's line-up, HSE06 edges for the channel, and dielectric-dependent PBE0 edges for the vibrating glass. The channel is two mirrored halves, whose backs are capped with hydrogen and face each other across a gap.", "check_against_measurements": {"summary": "Barriers for holes were compared with 18 photoemission values from three groups, mostly of simple oxides on GaN. A change of insulator within one group's values was 0.63 eV off, against 1.03 eV for predicting no change, but among the metal oxides alone it was hardly better than predicting no change. Barriers for electrons failed the same check (1.6 eV off, no better than no change), and oxynitrides, the interface's own dipole and the other properties are unchecked.", "properties": {"barrier for holes": {"bar": "missed, with an error in a change of 0.63 eV, where 0.5 was allowed and predicting no change gives 1.03", "least_change_taken_as_resolved": "0.65 eV"}}, "failed": {"barrier for electrons": "an error in a change of 1.63 eV, against a bar of 0.50 and 1.60 for predicting no change"}}, "known_limit": "Against 12 measured cases on GaN and SiC, ten of this method's conduction edges were within about 0.8 eV, as often high as low. MgO's was about 3 eV too low, and that of an oxide of Al and Ti 1.5 eV too high. So a change in the barrier for electrons between insulators was no better than predicting none. Where our DFT code holds a lanthanide's 4f shell in the core, it uses pslibrary's PAW files with an added f projector. That projector was set by agreement with VASP, so a repeat in VASP isn't wholly independent.", "caveats": ["The learned potential treated Er as Y. DFT has Er with its 4f shell in the core, so the edges leave out any 4f levels.", "By our own rule, a cell is partly crystallised if its cations' strongest Bragg peak is over half a perfect crystal's. Glassy ones have 0.15 to 0.4 of it, and some lie between.", "The hybrid's gaps of these glasses can miss those of real films by about 2 eV either way. Silica's is 9.9 eV against a measured 8.9 (Afanas'ev and Stesmans, 2000), and MgO's barriers on GaN are 2.3 eV for holes and 0.1 for electrons, against a measured 1.2 and 2.8 (Supardan and colleagues, 2019)."], "quench_ps": 13.8, "partly_crystallised": false, "strongest_bragg_peak_of_the_cations": 0.328, "barriers_ev": {"electrons": 0.354, "holes": 2.847}, "r2scan_gap_at_one_k_point_ev": 2.917, "largest_force_left_ev_angstrom": 0.073, "structure_from_learned_potential": {"lattice_angstrom": [[9.228, 5.328, 0.0], [-9.228, 5.328, 0.0], [0.0, 0.0, 43.971]], "sites_fractional": [["Si", 0.0029, 0.4991, 0.6238], ["Si", 0.1641, 0.8314, 0.6238], ["Si", 0.9961, 0.9978, 0.6237], ["Si", 0.1628, 0.3312, 0.6236], ["Si", 0.3336, 0.6683, 0.6218], ["Si", 0.3388, 0.1606, 0.6225], ["Si", 0.4919, 0.4917, 0.6242], ["Si", 0.6642, 0.833, 0.6229], ["Si", 0.4955, 0.9931, 0.6208], ["Si", 0.6676, 0.334, 0.6243], ["Si", 0.8347, 0.665, 0.6248], ["Si", 0.8282, 0.1655, 0.6254], ["C", 0.1661, 0.6658, 0.6088], ["C", 0.3306, 0.9942, 0.6076], ["C", 0.1681, 0.1649, 0.6105], ["C", 0.33, 0.498, 0.6092], ["C", 0.5002, 0.8304, 0.6073], ["C", 0.501, 0.3322, 0.609], ["C", 0.6642, 0.6631, 0.6112], ["C", 0.8305, 0.9999, 0.6096], ["C", 0.6634, 0.1656, 0.6096], ["C", 0.8347, 0.4996, 0.6101], ["C", 0.9968, 0.8316, 0.6093], ["C", 0.9965, 0.3298, 0.6096], ["Si", 0.1663, 0.6665, 0.566], ["Si", 0.3325, 0.9989, 0.5654], ["Si", 0.1669, 0.1663, 0.5666], ["Si", 0.3326, 0.4994, 0.5661], ["Si", 0.5002, 0.8328, 0.5651], ["Si", 0.5005, 0.3333, 0.5661], ["Si", 0.6664, 0.666, 0.5668], ["Si", 0.8328, 0.0002, 0.5663], ["Si", 0.6665, 0.167, 0.5663], ["Si", 0.8336, 0.5001, 0.5665], ["Si", 0.9991, 0.8328, 0.5663], ["Si", 0.9991, 0.3325, 0.5664], ["C", 0.1667, 0.5, 0.5518], ["C", 0.3333, 0.8333, 0.5518], ["C", 0.1667, 1.0, 0.5518], ["C", 0.3333, 0.3333, 0.5518], ["C", 0.5, 0.6667, 0.5518], ["C", 0.5, 0.1667, 0.5518], ["C", 0.6667, 0.5, 0.5518], ["C", 0.8333, 0.8333, 0.5518], ["C", 0.6667, 1.0, 0.5518], ["C", 0.8333, 0.3333, 0.5518], ["C", 0.0, 0.6667, 0.5518], ["C", 0.0, 0.1667, 0.5518], ["Si", 0.1667, 0.5, 0.5087], ["Si", 0.3333, 0.8333, 0.5087], ["Si", 0.1667, 1.0, 0.5087], ["Si", 0.3333, 0.3333, 0.5087], ["Si", 0.5, 0.6667, 0.5087], ["Si", 0.5, 0.1667, 0.5087], ["Si", 0.6667, 0.5, 0.5087], ["Si", 0.8333, 0.8333, 0.5087], ["Si", 0.6667, 1.0, 0.5087], ["Si", 0.8333, 0.3333, 0.5087], ["Si", 0.0, 0.6667, 0.5087], ["Si", 0.0, 0.1667, 0.5087], ["C", 0.1667, 0.6667, 0.4944], ["C", 0.3333, 0.0, 0.4944], ["C", 0.1667, 0.1667, 0.4944], ["C", 0.3333, 0.5, 0.4944], ["C", 0.5, 0.8333, 0.4944], ["C", 0.5, 0.3333, 0.4944], ["C", 0.6667, 0.6667, 0.4944], ["C", 0.8333, 0.0, 0.4944], ["C", 0.6667, 0.1667, 0.4944], ["C", 0.8333, 0.5, 0.4944], ["C", 0.0, 0.8333, 0.4944], ["C", 0.0, 0.3333, 0.4944], ["Si", 0.1667, 0.6667, 0.4514], ["Si", 0.3333, 0.0, 0.4514], ["Si", 0.1667, 0.1667, 0.4514], ["Si", 0.3333, 0.5, 0.4514], ["Si", 0.5, 0.8333, 0.4514], ["Si", 0.5, 0.3333, 0.4514], ["Si", 0.6667, 0.6667, 0.4514], ["Si", 0.8333, 0.0, 0.4514], ["Si", 0.6667, 0.1667, 0.4514], ["Si", 0.8333, 0.5, 0.4514], ["Si", 0.0, 0.8333, 0.4514], ["Si", 0.0, 0.3333, 0.4514], ["C", 1.0, 0.5, 0.4373], ["C", 0.1667, 0.8333, 0.4373], ["C", 0.0, 0.0, 0.4373], ["C", 0.1667, 0.3333, 0.4373], ["C", 0.3333, 0.6667, 0.4373], ["C", 0.3333, 0.1667, 0.4373], ["C", 0.5, 0.5, 0.4373], ["C", 0.6667, 0.8333, 0.4373], ["C", 0.5, 1.0, 0.4373], ["C", 0.6667, 0.3333, 0.4373], ["C", 0.8333, 0.6667, 0.4373], ["C", 0.8333, 0.1667, 0.4373], ["Si", 1.0, 0.5, 0.3942], ["Si", 0.1667, 0.8333, 0.3942], ["Si", 0.0, 0.0, 0.3942], ["Si", 0.1667, 0.3333, 0.3942], ["Si", 0.3333, 0.6667, 0.3942], ["Si", 0.3333, 0.1667, 0.3942], ["Si", 0.5, 0.5, 0.3942], ["Si", 0.6667, 0.8333, 0.3942], ["Si", 0.5, 1.0, 0.3942], ["Si", 0.6667, 0.3333, 0.3942], ["Si", 0.8333, 0.6667, 0.3942], ["Si", 0.8333, 0.1667, 0.3942], ["C", 0.1667, 0.6667, 0.3798], ["C", 0.3333, 0.0, 0.3798], ["C", 0.1667, 0.1667, 0.3798], ["C", 0.3333, 0.5, 0.3798], ["C", 0.5, 0.8333, 0.3798], ["C", 0.5, 0.3333, 0.3798], ["C", 0.6667, 0.6667, 0.3798], ["C", 0.8333, 0.0, 0.3798], ["C", 0.6667, 0.1667, 0.3798], ["C", 0.8333, 0.5, 0.3798], ["C", 0.0, 0.8333, 0.3798], ["C", 0.0, 0.3333, 0.3798], ["H", 0.1667, 0.6667, 0.3555], ["H", 0.3333, 0.0, 0.3555], ["H", 0.1667, 0.1667, 0.3555], ["H", 0.3333, 0.5, 0.3555], ["H", 0.5, 0.8333, 0.3555], ["H", 0.5, 0.3333, 0.3555], ["H", 0.6667, 0.6667, 0.3555], ["H", 0.8333, 0.0, 0.3555], ["H", 0.6667, 0.1667, 0.3555], ["H", 0.8333, 0.5, 0.3555], ["H", 0.0, 0.8333, 0.3555], ["H", 0.0, 0.3333, 0.3555], ["Si", 0.9986, 0.5063, 0.9981], ["Si", 0.1673, 0.8409, 0.0004], ["Si", 0.9987, 0.0007, 0.9997], ["Si", 0.168, 0.3408, 0.0005], ["Si", 0.3312, 0.6725, 0.999], ["Si", 0.3352, 0.1741, 0.9978], ["Si", 0.495, 0.5028, 0.9996], ["Si", 0.6673, 0.8388, 0.0005], ["Si", 0.5067, 0.0066, 0.9992], ["Si", 0.6667, 0.3394, 0.9988], ["Si", 0.8322, 0.6752, 0.0027], ["Si", 0.8348, 0.1691, 0.0025], ["C", 0.1653, 0.6711, 0.0136], ["C", 0.3384, 0.0085, 0.0126], ["C", 0.1673, 0.1705, 0.0128], ["C", 0.3322, 0.5062, 0.0145], ["C", 0.4998, 0.8375, 0.0136], ["C", 0.499, 0.3375, 0.0133], ["C", 0.661, 0.6694, 0.0147], ["C", 0.8339, 0.0013, 0.0154], ["C", 0.6683, 0.1731, 0.0144], ["C", 0.8328, 0.5048, 0.0136], ["C", 0.0017, 0.8389, 0.0157], ["C", 0.001, 0.3398, 0.0137], ["Si", 0.1661, 0.667, 0.0568], ["Si", 0.3347, 0.0022, 0.0566], ["Si", 0.1671, 0.1671, 0.0567], ["Si", 0.3332, 0.5013, 0.0573], ["Si", 0.4998, 0.8339, 0.057], ["Si", 0.4995, 0.3337, 0.0568], ["Si", 0.665, 0.6669, 0.0575], ["Si", 0.8334, 0.9996, 0.0578], ["Si", 0.6664, 0.1678, 0.0573], ["Si", 0.8335, 0.5004, 0.0569], ["Si", 0.0006, 0.8344, 0.0578], ["Si", 0.0006, 0.3351, 0.0572], ["C", 0.1667, 0.5, 0.0715], ["C", 0.3333, 0.8333, 0.0715], ["C", 0.1667, 1.0, 0.0715], ["C", 0.3333, 0.3333, 0.0715], ["C", 0.5, 0.6667, 0.0715], ["C", 0.5, 0.1667, 0.0715], ["C", 0.6667, 0.5, 0.0715], ["C", 0.8333, 0.8333, 0.0715], ["C", 0.6667, 1.0, 0.0715], ["C", 0.8333, 0.3333, 0.0715], ["C", 0.0, 0.6667, 0.0715], ["C", 0.0, 0.1667, 0.0715], ["Si", 0.1667, 0.5, 0.1145], ["Si", 0.3333, 0.8333, 0.1145], ["Si", 0.1667, 1.0, 0.1145], ["Si", 0.3333, 0.3333, 0.1145], ["Si", 0.5, 0.6667, 0.1145], ["Si", 0.5, 0.1667, 0.1145], ["Si", 0.6667, 0.5, 0.1145], ["Si", 0.8333, 0.8333, 0.1145], ["Si", 0.6667, 1.0, 0.1145], ["Si", 0.8333, 0.3333, 0.1145], ["Si", 0.0, 0.6667, 0.1145], ["Si", 0.0, 0.1667, 0.1145], ["C", 0.1667, 0.6667, 0.1289], ["C", 0.3333, 0.0, 0.1289], ["C", 0.1667, 0.1667, 0.1289], ["C", 0.3333, 0.5, 0.1289], ["C", 0.5, 0.8333, 0.1289], ["C", 0.5, 0.3333, 0.1289], ["C", 0.6667, 0.6667, 0.1289], ["C", 0.8333, 0.0, 0.1289], ["C", 0.6667, 0.1667, 0.1289], ["C", 0.8333, 0.5, 0.1289], ["C", 0.0, 0.8333, 0.1289], ["C", 0.0, 0.3333, 0.1289], ["Si", 0.1667, 0.6667, 0.1718], ["Si", 0.3333, 0.0, 0.1718], ["Si", 0.1667, 0.1667, 0.1718], ["Si", 0.3333, 0.5, 0.1718], ["Si", 0.5, 0.8333, 0.1718], ["Si", 0.5, 0.3333, 0.1718], ["Si", 0.6667, 0.6667, 0.1718], ["Si", 0.8333, 0.0, 0.1718], ["Si", 0.6667, 0.1667, 0.1718], ["Si", 0.8333, 0.5, 0.1718], ["Si", 0.0, 0.8333, 0.1718], ["Si", 0.0, 0.3333, 0.1718], ["C", 1.0, 0.5, 0.186], ["C", 0.1667, 0.8333, 0.186], ["C", 0.0, 0.0, 0.186], ["C", 0.1667, 0.3333, 0.186], ["C", 0.3333, 0.6667, 0.186], ["C", 0.3333, 0.1667, 0.186], ["C", 0.5, 0.5, 0.186], ["C", 0.6667, 0.8333, 0.186], ["C", 0.5, 1.0, 0.186], ["C", 0.6667, 0.3333, 0.186], ["C", 0.8333, 0.6667, 0.186], ["C", 0.8333, 0.1667, 0.186], ["Si", 1.0, 0.5, 0.229], ["Si", 0.1667, 0.8333, 0.229], ["Si", 0.0, 0.0, 0.229], ["Si", 0.1667, 0.3333, 0.229], ["Si", 0.3333, 0.6667, 0.229], ["Si", 0.3333, 0.1667, 0.229], ["Si", 0.5, 0.5, 0.229], ["Si", 0.6667, 0.8333, 0.229], ["Si", 0.5, 1.0, 0.229], ["Si", 0.6667, 0.3333, 0.229], ["Si", 0.8333, 0.6667, 0.229], ["Si", 0.8333, 0.1667, 0.229], ["C", 0.1667, 0.6667, 0.2434], ["C", 0.3333, 0.0, 0.2434], ["C", 0.1667, 0.1667, 0.2434], ["C", 0.3333, 0.5, 0.2434], ["C", 0.5, 0.8333, 0.2434], ["C", 0.5, 0.3333, 0.2434], ["C", 0.6667, 0.6667, 0.2434], ["C", 0.8333, 0.0, 0.2434], ["C", 0.6667, 0.1667, 0.2434], ["C", 0.8333, 0.5, 0.2434], ["C", 0.0, 0.8333, 0.2434], ["C", 0.0, 0.3333, 0.2434], ["H", 0.1667, 0.6667, 0.2677], ["H", 0.3333, 0.0, 0.2677], ["H", 0.1667, 0.1667, 0.2677], ["H", 0.3333, 0.5, 0.2677], ["H", 0.5, 0.8333, 0.2677], ["H", 0.5, 0.3333, 0.2677], ["H", 0.6667, 0.6667, 0.2677], ["H", 0.8333, 0.0, 0.2677], ["H", 0.6667, 0.1667, 0.2677], ["H", 0.8333, 0.5, 0.2677], ["H", 0.0, 0.8333, 0.2677], ["H", 0.0, 0.3333, 0.2677], ["O", 0.6993, 0.0583, 0.7739], ["O", 0.5347, 0.9327, 0.825], ["O", 0.7105, 0.2871, 0.7297], ["O", 0.0152, 0.5011, 0.661], ["O", 0.6247, 0.3854, 0.898], ["O", 0.1685, 0.2179, 0.9134], ["Er", 0.8637, 0.0491, 0.6983], ["Al", 0.3173, 0.3421, 0.9394], ["O", 0.1723, 0.0348, 0.7717], ["O", 0.0198, 0.7066, 0.7829], ["O", 0.0384, 0.1319, 0.8131], ["O", 0.8216, 0.6946, 0.9667], ["Al", 0.198, 0.5447, 0.8686], ["O", 0.8907, 0.3744, 0.7833], ["O", 0.3291, 0.6789, 0.9615], ["O", 0.4503, 0.6785, 0.7129], ["O", 0.5081, 0.1343, 0.8736], ["Al", 0.6936, 0.021, 0.9411], ["O", 0.177, 0.3483, 0.9627], ["Er", 0.4538, 0.5089, 0.8126], ["Er", 0.5188, 0.1636, 0.9274], ["O", 0.3702, 0.368, 0.774], ["O", 0.4753, 0.4754, 0.6616], ["Al", 0.8398, 0.8362, 0.9386], ["Er", 0.1372, 0.2405, 0.8585], ["Er", 0.1057, 0.5701, 0.8021], ["O", 0.1725, 0.8556, 0.9639], ["Er", 0.4066, 0.8864, 0.8701], ["O", 0.6491, 0.8319, 0.6615], ["O", 0.825, 0.1352, 0.8597], ["Al", 0.432, 0.5294, 0.7425], ["O", 0.3116, 0.6687, 0.8957], ["O", 0.2673, 0.3978, 0.7243], ["O", 0.0555, 0.5318, 0.7237], ["O", 0.4052, 0.4574, 0.9059], ["O", 0.3639, 0.1536, 0.6592], ["O", 0.9848, 0.9957, 0.6608], ["O", 0.9438, 0.5401, 0.8969], ["O", 0.6174, 0.5754, 0.8495], ["Er", 0.2786, 0.2521, 0.6887], ["Er", 0.0309, 0.8608, 0.6939], ["Al", 0.7744, 0.7407, 0.8422], ["O", 0.3911, 0.169, 0.7225], ["O", 0.9968, 0.5113, 0.9603], ["Er", 0.7903, 0.7022, 0.761], ["O", 0.8524, 0.0083, 0.9176], ["Al", 0.2854, 0.0137, 0.7465], ["O", 0.6757, 0.3379, 0.6622], ["O", 0.8748, 0.4754, 0.8376], ["O", 0.2513, 0.6885, 0.767], ["O", 0.4709, 0.492, 0.9623], ["Al", 0.4931, 0.0522, 0.806], ["Er", 0.1627, 0.7019, 0.9315], ["O", 0.8348, 0.6609, 0.6633], ["Er", 0.0859, 0.9342, 0.8156], ["Er", 0.1286, 0.2061, 0.7586], ["O", 0.9709, 0.7931, 0.9186], ["Al", 0.8072, 0.2297, 0.7555], ["O", 0.7954, 0.8338, 0.7191], ["O", 0.937, 0.2032, 0.7374], ["O", 0.5837, 0.5092, 0.7299], ["O", 0.5362, 0.0168, 0.9616], ["O", 0.5822, 0.912, 0.9053], ["Er", 0.6469, 0.6506, 0.689], ["O", 0.1573, 0.8325, 0.6601], ["Al", 0.0923, 0.6904, 0.7451], ["O", 0.8173, 0.1629, 0.6624], ["Er", 0.5443, 0.1427, 0.6903], ["O", 0.9897, 0.9876, 0.9626], ["Er", 0.4897, 0.8471, 0.7543], ["O", 0.3381, 0.1897, 0.9581], ["O", 0.6752, 0.8532, 0.962], ["O", 0.1555, 0.6731, 0.8501], ["Er", 0.7659, 0.2973, 0.8738], ["O", 0.3305, 0.0114, 0.8264], ["Al", 0.5226, 0.4489, 0.879], ["O", 0.0661, 0.3791, 0.8836], ["O", 0.5214, 0.6629, 0.7729], ["O", 0.5754, 0.9643, 0.7105], ["O", 0.9413, 0.7591, 0.8504], ["O", 0.6874, 0.5015, 0.7888], ["Er", 0.861, 0.4777, 0.696], ["O", 0.4332, 0.0283, 0.7677], ["Er", 0.147, 0.0012, 0.9225], ["Er", 0.4919, 0.6763, 0.9275], ["O", 0.1629, 0.336, 0.6613], ["O", 0.2498, 0.4877, 0.8345], ["O", 0.9184, 0.667, 0.7257], ["O", 0.6092, 0.2419, 0.8084], ["O", 0.8351, 0.1545, 0.9658], ["Er", 0.2011, 0.5204, 0.6925], ["O", 0.0945, 0.0857, 0.7147], ["O", 0.202, 0.8569, 0.7256], ["O", 0.3469, 0.6855, 0.6594], ["O", 0.6949, 0.6915, 0.916], ["O", 0.3064, 0.9359, 0.9095], ["Er", 0.7836, 0.0128, 0.8157], ["O", 0.7309, 0.8627, 0.8567], ["O", 0.8242, 0.8251, 0.8046], ["O", 0.7402, 0.1889, 0.9168], ["O", 0.1741, 0.0559, 0.8649], ["Al", 0.7495, 0.9819, 0.8845], ["Er", 0.789, 0.5476, 0.9299], ["Al", 0.7696, 0.4097, 0.8048], ["O", 0.4866, 0.9691, 0.6578], ["Al", 0.496, 0.8304, 0.6808], ["O", 0.3922, 0.319, 0.8509], ["Er", 0.9944, 0.2613, 0.929], ["Al", 0.3616, 0.1394, 0.8551], ["O", 0.6608, 0.3436, 0.9615], ["Er", 0.5397, 0.3102, 0.759], ["Al", 0.9764, 0.6274, 0.8622]]}, "structure_after_r2scan": {"lattice_angstrom": [[9.228, 5.328, 0.0], [-9.228, 5.328, 0.0], [0.0, 0.0, 43.971]], "sites_fractional": [["Si", 0.0041, 0.4966, 0.6239], ["Si", 0.1644, 0.8294, 0.6238], ["Si", 0.9964, 0.9945, 0.624], ["Si", 0.1642, 0.3286, 0.624], ["Si", 0.3338, 0.6664, 0.6221], ["Si", 0.3402, 0.1588, 0.6229], ["Si", 0.4933, 0.4901, 0.6246], ["Si", 0.6649, 0.8299, 0.6232], ["Si", 0.4967, 0.9915, 0.6212], ["Si", 0.6681, 0.3305, 0.6247], ["Si", 0.8347, 0.6622, 0.6249], ["Si", 0.8297, 0.1622, 0.6258], ["C", 0.1666, 0.6641, 0.609], ["C", 0.3317, 0.9927, 0.6079], ["C", 0.1687, 0.1623, 0.6109], ["C", 0.3309, 0.4964, 0.6096], ["C", 0.5009, 0.8286, 0.6077], ["C", 0.5019, 0.3305, 0.6093], ["C", 0.6648, 0.6609, 0.6112], ["C", 0.8312, 0.9971, 0.6098], ["C", 0.6649, 0.1632, 0.6098], ["C", 0.8353, 0.4969, 0.6104], ["C", 0.9971, 0.8292, 0.6093], ["C", 0.9977, 0.3274, 0.6099], ["Si", 0.1665, 0.6662, 0.5661], ["Si", 0.3327, 0.9986, 0.5656], ["Si", 0.1671, 0.1659, 0.5668], ["Si", 0.3327, 0.4992, 0.5663], ["Si", 0.5003, 0.8325, 0.5653], ["Si", 0.5007, 0.333, 0.5663], ["Si", 0.6664, 0.6656, 0.5668], ["Si", 0.8327, 0.9997, 0.5665], ["Si", 0.6667, 0.1665, 0.5665], ["Si", 0.8337, 0.4996, 0.5667], ["Si", 0.9991, 0.8323, 0.5664], ["Si", 0.9993, 0.332, 0.5666], ["C", 0.1667, 0.5, 0.5518], ["C", 0.3333, 0.8333, 0.5518], ["C", 0.1667, 1.0, 0.5518], ["C", 0.3333, 0.3333, 0.5518], ["C", 0.5, 0.6667, 0.5518], ["C", 0.5, 0.1667, 0.5518], ["C", 0.6667, 0.5, 0.5518], ["C", 0.8333, 0.8333, 0.5518], ["C", 0.6667, 1.0, 0.5518], ["C", 0.8333, 0.3333, 0.5518], ["C", 0.0, 0.6667, 0.5518], ["C", 0.0, 0.1667, 0.5518], ["Si", 0.1667, 0.5, 0.5087], ["Si", 0.3333, 0.8333, 0.5087], ["Si", 0.1667, 1.0, 0.5087], ["Si", 0.3333, 0.3333, 0.5087], ["Si", 0.5, 0.6667, 0.5087], ["Si", 0.5, 0.1667, 0.5087], ["Si", 0.6667, 0.5, 0.5087], ["Si", 0.8333, 0.8333, 0.5087], ["Si", 0.6667, 1.0, 0.5087], ["Si", 0.8333, 0.3333, 0.5087], ["Si", 0.0, 0.6667, 0.5087], ["Si", 0.0, 0.1667, 0.5087], ["C", 0.1667, 0.6667, 0.4944], ["C", 0.3333, 0.0, 0.4944], ["C", 0.1667, 0.1667, 0.4944], ["C", 0.3333, 0.5, 0.4944], ["C", 0.5, 0.8333, 0.4944], ["C", 0.5, 0.3333, 0.4944], ["C", 0.6667, 0.6667, 0.4944], ["C", 0.8333, 0.0, 0.4944], ["C", 0.6667, 0.1667, 0.4944], ["C", 0.8333, 0.5, 0.4944], ["C", 0.0, 0.8333, 0.4944], ["C", 0.0, 0.3333, 0.4944], ["Si", 0.1667, 0.6667, 0.4514], ["Si", 0.3333, 0.0, 0.4514], ["Si", 0.1667, 0.1667, 0.4514], ["Si", 0.3333, 0.5, 0.4514], ["Si", 0.5, 0.8333, 0.4514], ["Si", 0.5, 0.3333, 0.4514], ["Si", 0.6667, 0.6667, 0.4514], ["Si", 0.8333, 0.0, 0.4514], ["Si", 0.6667, 0.1667, 0.4514], ["Si", 0.8333, 0.5, 0.4514], ["Si", 0.0, 0.8333, 0.4514], ["Si", 0.0, 0.3333, 0.4514], ["C", 1.0, 0.5, 0.4373], ["C", 0.1667, 0.8333, 0.4373], ["C", 0.0, 0.0, 0.4373], ["C", 0.1667, 0.3333, 0.4373], ["C", 0.3333, 0.6667, 0.4373], ["C", 0.3333, 0.1667, 0.4373], ["C", 0.5, 0.5, 0.4373], ["C", 0.6667, 0.8333, 0.4373], ["C", 0.5, 1.0, 0.4373], ["C", 0.6667, 0.3333, 0.4373], ["C", 0.8333, 0.6667, 0.4373], ["C", 0.8333, 0.1667, 0.4373], ["Si", 1.0, 0.5, 0.3942], ["Si", 0.1667, 0.8333, 0.3942], ["Si", 0.0, 0.0, 0.3942], ["Si", 0.1667, 0.3333, 0.3942], ["Si", 0.3333, 0.6667, 0.3942], ["Si", 0.3333, 0.1667, 0.3942], ["Si", 0.5, 0.5, 0.3942], ["Si", 0.6667, 0.8333, 0.3942], ["Si", 0.5, 1.0, 0.3942], ["Si", 0.6667, 0.3333, 0.3942], ["Si", 0.8333, 0.6667, 0.3942], ["Si", 0.8333, 0.1667, 0.3942], ["C", 0.1667, 0.6667, 0.3798], ["C", 0.3333, 0.0, 0.3798], ["C", 0.1667, 0.1667, 0.3798], ["C", 0.3333, 0.5, 0.3798], ["C", 0.5, 0.8333, 0.3798], ["C", 0.5, 0.3333, 0.3798], ["C", 0.6667, 0.6667, 0.3798], ["C", 0.8333, 0.0, 0.3798], ["C", 0.6667, 0.1667, 0.3798], ["C", 0.8333, 0.5, 0.3798], ["C", 0.0, 0.8333, 0.3798], ["C", 0.0, 0.3333, 0.3798], ["H", 0.1667, 0.6667, 0.3555], ["H", 0.3333, 0.0, 0.3555], ["H", 0.1667, 0.1667, 0.3555], ["H", 0.3333, 0.5, 0.3555], ["H", 0.5, 0.8333, 0.3555], ["H", 0.5, 0.3333, 0.3555], ["H", 0.6667, 0.6667, 0.3555], ["H", 0.8333, 0.0, 0.3555], ["H", 0.6667, 0.1667, 0.3555], ["H", 0.8333, 0.5, 0.3555], ["H", 0.0, 0.8333, 0.3555], ["H", 0.0, 0.3333, 0.3555], ["Si", 0.999, 0.5068, 0.9978], ["Si", 0.1676, 0.8391, 0.9998], ["Si", 0.999, 0.999, 0.9993], ["Si", 0.1676, 0.3388, 0.9998], ["Si", 0.3319, 0.6707, 0.9987], ["Si", 0.336, 0.1725, 0.9977], ["Si", 0.495, 0.5011, 0.9993], ["Si", 0.6676, 0.837, 0.0003], ["Si", 0.5073, 0.0053, 0.9988], ["Si", 0.6678, 0.3388, 0.9985], ["Si", 0.8323, 0.6733, 0.0021], ["Si", 0.8355, 0.1679, 0.0017], ["C", 0.1666, 0.6706, 0.0134], ["C", 0.3385, 0.0067, 0.0122], ["C", 0.1676, 0.1693, 0.0124], ["C", 0.3319, 0.5043, 0.0141], ["C", 0.5003, 0.8363, 0.0133], ["C", 0.4999, 0.3364, 0.0132], ["C", 0.6617, 0.6681, 0.0143], ["C", 0.8343, 0.0004, 0.015], ["C", 0.6692, 0.172, 0.014], ["C", 0.8331, 0.504, 0.0136], ["C", 0.002, 0.8372, 0.0152], ["C", 0.0012, 0.339, 0.0131], ["Si", 0.1663, 0.6669, 0.0566], ["Si", 0.3348, 0.0018, 0.0564], ["Si", 0.167, 0.1668, 0.0565], ["Si", 0.333, 0.501, 0.057], ["Si", 0.4999, 0.8337, 0.0568], ["Si", 0.4997, 0.3335, 0.0566], ["Si", 0.6649, 0.6666, 0.0573], ["Si", 0.8334, 0.9993, 0.0575], ["Si", 0.6667, 0.1677, 0.057], ["Si", 0.8334, 0.5003, 0.0568], ["Si", 0.0006, 0.8341, 0.0575], ["Si", 0.0005, 0.335, 0.0568], ["C", 0.1667, 0.5, 0.0715], ["C", 0.3333, 0.8333, 0.0715], ["C", 0.1667, 1.0, 0.0715], ["C", 0.3333, 0.3333, 0.0715], ["C", 0.5, 0.6667, 0.0715], ["C", 0.5, 0.1667, 0.0715], ["C", 0.6667, 0.5, 0.0715], ["C", 0.8333, 0.8333, 0.0715], ["C", 0.6667, 1.0, 0.0715], ["C", 0.8333, 0.3333, 0.0715], ["C", 0.0, 0.6667, 0.0715], ["C", 0.0, 0.1667, 0.0715], ["Si", 0.1667, 0.5, 0.1145], ["Si", 0.3333, 0.8333, 0.1145], ["Si", 0.1667, 1.0, 0.1145], ["Si", 0.3333, 0.3333, 0.1145], ["Si", 0.5, 0.6667, 0.1145], ["Si", 0.5, 0.1667, 0.1145], ["Si", 0.6667, 0.5, 0.1145], ["Si", 0.8333, 0.8333, 0.1145], ["Si", 0.6667, 1.0, 0.1145], ["Si", 0.8333, 0.3333, 0.1145], ["Si", 0.0, 0.6667, 0.1145], ["Si", 0.0, 0.1667, 0.1145], ["C", 0.1667, 0.6667, 0.1289], ["C", 0.3333, 0.0, 0.1289], ["C", 0.1667, 0.1667, 0.1289], ["C", 0.3333, 0.5, 0.1289], ["C", 0.5, 0.8333, 0.1289], ["C", 0.5, 0.3333, 0.1289], ["C", 0.6667, 0.6667, 0.1289], ["C", 0.8333, 0.0, 0.1289], ["C", 0.6667, 0.1667, 0.1289], ["C", 0.8333, 0.5, 0.1289], ["C", 0.0, 0.8333, 0.1289], ["C", 0.0, 0.3333, 0.1289], ["Si", 0.1667, 0.6667, 0.1718], ["Si", 0.3333, 0.0, 0.1718], ["Si", 0.1667, 0.1667, 0.1718], ["Si", 0.3333, 0.5, 0.1718], ["Si", 0.5, 0.8333, 0.1718], ["Si", 0.5, 0.3333, 0.1718], ["Si", 0.6667, 0.6667, 0.1718], ["Si", 0.8333, 0.0, 0.1718], ["Si", 0.6667, 0.1667, 0.1718], ["Si", 0.8333, 0.5, 0.1718], ["Si", 0.0, 0.8333, 0.1718], ["Si", 0.0, 0.3333, 0.1718], ["C", 1.0, 0.5, 0.186], ["C", 0.1667, 0.8333, 0.186], ["C", 0.0, 0.0, 0.186], ["C", 0.1667, 0.3333, 0.186], ["C", 0.3333, 0.6667, 0.186], ["C", 0.3333, 0.1667, 0.186], ["C", 0.5, 0.5, 0.186], ["C", 0.6667, 0.8333, 0.186], ["C", 0.5, 1.0, 0.186], ["C", 0.6667, 0.3333, 0.186], ["C", 0.8333, 0.6667, 0.186], ["C", 0.8333, 0.1667, 0.186], ["Si", 1.0, 0.5, 0.229], ["Si", 0.1667, 0.8333, 0.229], ["Si", 0.0, 0.0, 0.229], ["Si", 0.1667, 0.3333, 0.229], ["Si", 0.3333, 0.6667, 0.229], ["Si", 0.3333, 0.1667, 0.229], ["Si", 0.5, 0.5, 0.229], ["Si", 0.6667, 0.8333, 0.229], ["Si", 0.5, 1.0, 0.229], ["Si", 0.6667, 0.3333, 0.229], ["Si", 0.8333, 0.6667, 0.229], ["Si", 0.8333, 0.1667, 0.229], ["C", 0.1667, 0.6667, 0.2434], ["C", 0.3333, 0.0, 0.2434], ["C", 0.1667, 0.1667, 0.2434], ["C", 0.3333, 0.5, 0.2434], ["C", 0.5, 0.8333, 0.2434], ["C", 0.5, 0.3333, 0.2434], ["C", 0.6667, 0.6667, 0.2434], ["C", 0.8333, 0.0, 0.2434], ["C", 0.6667, 0.1667, 0.2434], ["C", 0.8333, 0.5, 0.2434], ["C", 0.0, 0.8333, 0.2434], ["C", 0.0, 0.3333, 0.2434], ["H", 0.1667, 0.6667, 0.2677], ["H", 0.3333, 0.0, 0.2677], ["H", 0.1667, 0.1667, 0.2677], ["H", 0.3333, 0.5, 0.2677], ["H", 0.5, 0.8333, 0.2677], ["H", 0.5, 0.3333, 0.2677], ["H", 0.6667, 0.6667, 0.2677], ["H", 0.8333, 0.0, 0.2677], ["H", 0.6667, 0.1667, 0.2677], ["H", 0.8333, 0.5, 0.2677], ["H", 0.0, 0.8333, 0.2677], ["H", 0.0, 0.3333, 0.2677], ["O", 0.6951, 0.0453, 0.7746], ["O", 0.54, 0.9261, 0.8264], ["O", 0.7119, 0.2778, 0.7298], ["O", 0.0187, 0.4969, 0.6612], ["O", 0.6334, 0.3845, 0.8985], ["O", 0.1731, 0.2069, 0.9133], ["Er", 0.8711, 0.0424, 0.6981], ["Al", 0.3189, 0.3373, 0.9393], ["O", 0.1716, 0.0269, 0.772], ["O", 0.01, 0.679, 0.7805], ["O", 0.0441, 0.1262, 0.8161], ["O", 0.8222, 0.6899, 0.966], ["Al", 0.2022, 0.536, 0.8682], ["O", 0.8927, 0.3592, 0.7838], ["O", 0.3309, 0.6753, 0.961], ["O", 0.4543, 0.6709, 0.713], ["O", 0.5148, 0.1301, 0.8748], ["Al", 0.6933, 0.0157, 0.9408], ["O", 0.1749, 0.3423, 0.9618], ["Er", 0.4594, 0.5005, 0.8124], ["Er", 0.5268, 0.1663, 0.9277], ["O", 0.373, 0.3589, 0.7739], ["O", 0.479, 0.4747, 0.6621], ["Al", 0.8395, 0.8306, 0.9378], ["Er", 0.1585, 0.2433, 0.8595], ["Er", 0.104, 0.5587, 0.8003], ["O", 0.1732, 0.8505, 0.963], ["Er", 0.4118, 0.8826, 0.8708], ["O", 0.6497, 0.8249, 0.6619], ["O", 0.8112, 0.1275, 0.859], ["Al", 0.4351, 0.5223, 0.7429], ["O", 0.3139, 0.6634, 0.8954], ["O", 0.2697, 0.3913, 0.7244], ["O", 0.055, 0.5186, 0.7223], ["O", 0.4068, 0.4517, 0.9055], ["O", 0.3671, 0.1522, 0.6597], ["O", 0.9838, 0.9877, 0.6611], ["O", 0.9528, 0.5399, 0.8966], ["O", 0.6239, 0.5746, 0.8489], ["Er", 0.2837, 0.2492, 0.6891], ["Er", 0.0298, 0.8525, 0.6937], ["Al", 0.7839, 0.7366, 0.8407], ["O", 0.3921, 0.1606, 0.7233], ["O", 0.9975, 0.5183, 0.9602], ["Er", 0.8011, 0.6926, 0.7609], ["O", 0.8515, 0.0026, 0.9171], ["Al", 0.2845, 0.0023, 0.7471], ["O", 0.6764, 0.3303, 0.6627], ["O", 0.8684, 0.4623, 0.8378], ["O", 0.251, 0.676, 0.7655], ["O", 0.469, 0.4892, 0.962], ["Al", 0.497, 0.0404, 0.8053], ["Er", 0.1698, 0.6969, 0.9314], ["O", 0.8339, 0.6568, 0.6633], ["Er", 0.0936, 0.9443, 0.8176], ["Er", 0.1332, 0.1986, 0.7573], ["O", 0.9699, 0.7912, 0.9178], ["Al", 0.8055, 0.2156, 0.7557], ["O", 0.8037, 0.8286, 0.7187], ["O", 0.9357, 0.1863, 0.7382], ["O", 0.5873, 0.5033, 0.73], ["O", 0.537, 0.0153, 0.9611], ["O", 0.5829, 0.9023, 0.9045], ["Er", 0.6505, 0.6468, 0.6898], ["O", 0.1569, 0.83, 0.6602], ["Al", 0.0918, 0.6766, 0.7436], ["O", 0.8211, 0.1559, 0.663], ["Er", 0.5445, 0.1372, 0.6909], ["O", 0.9911, 0.9844, 0.962], ["Er", 0.4907, 0.8362, 0.7543], ["O", 0.3415, 0.1864, 0.958], ["O", 0.6742, 0.8481, 0.9615], ["O", 0.1553, 0.6551, 0.8479], ["Er", 0.7679, 0.2924, 0.8747], ["O", 0.3369, 0.0064, 0.8265], ["Al", 0.5334, 0.4513, 0.8795], ["O", 0.0717, 0.3687, 0.8839], ["O", 0.519, 0.6529, 0.7734], ["O", 0.5695, 0.9554, 0.7112], ["O", 0.9514, 0.7531, 0.8481], ["O", 0.6911, 0.4939, 0.7879], ["Er", 0.8627, 0.4677, 0.6954], ["O", 0.4273, 0.005, 0.7677], ["Er", 0.1512, 0.9916, 0.9236], ["Er", 0.4926, 0.6694, 0.9274], ["O", 0.1672, 0.3311, 0.6618], ["O", 0.2619, 0.4766, 0.8356], ["O", 0.9167, 0.6547, 0.7237], ["O", 0.6063, 0.2325, 0.8048], ["O", 0.8379, 0.1511, 0.965], ["Er", 0.2055, 0.514, 0.6921], ["O", 0.0996, 0.0822, 0.714], ["O", 0.1953, 0.848, 0.7253], ["O", 0.3469, 0.6825, 0.6599], ["O", 0.6925, 0.6812, 0.9158], ["O", 0.3065, 0.9269, 0.909], ["Er", 0.7895, 0.0087, 0.8161], ["O", 0.7547, 0.8663, 0.8562], ["O", 0.8313, 0.8219, 0.8032], ["O", 0.739, 0.182, 0.9169], ["O", 0.1839, 0.0541, 0.8646], ["Al", 0.7501, 0.9759, 0.8837], ["Er", 0.8002, 0.5462, 0.9298], ["Al", 0.7708, 0.3989, 0.8041], ["O", 0.4908, 0.9685, 0.6582], ["Al", 0.4981, 0.8265, 0.6808], ["O", 0.4043, 0.3156, 0.8515], ["Er", 0.9968, 0.2442, 0.9279], ["Al", 0.3714, 0.1349, 0.8552], ["O", 0.6646, 0.3432, 0.9611], ["Er", 0.5427, 0.3057, 0.7587], ["Al", 0.9807, 0.6182, 0.8607]]}, "definitions": "The barrier for holes is the channel's valence edge less the insulator's, and that for electrons is the insulator's conduction edge less the channel's. By our own rule, the glass's valence edge passes over one filled level for every 20 anions, which in oxides usually puts it 0.2 to 0.7 eV under the highest, and with nitrogen can put it further. Its conduction edge passes over up to as many empty levels that are spread over fewer than ten atoms.", "run_times": ["r²SCAN and HSE06 on the channel's crystal in our DFT code (8 atoms): 8 s on 16 vCPUs (Intel Xeon).", "melt, quench and vibrations of the glass with PET-MAD, 6 runs (105 atoms): 2,084 to 3,190 s each on 4 vCPUs (AMD EPYC).", "r²SCAN relaxation of the glass in our DFT code, 6 runs (105 atoms): 154 to 418 s each on 16 vCPUs (Intel Xeon).", "levels of the glass in our DFT code, once with HSE06 and twice with dielectric-dependent PBE0, 6 runs (105 atoms): 184 to 761 s each on 16 vCPUs (AMD EPYC, Intel Xeon).", "melt and quench of the insulator on the channel with PET-MAD, 10 runs (280 atoms): 566 to 3,637 s each on 16 vCPUs (AMD EPYC, Intel Xeon).", "r²SCAN relaxation of the stack in our DFT code, 10 runs (376 atoms): 188 to 374 s each on 16 vCPUs (AMD EPYC, Intel Xeon)."]}